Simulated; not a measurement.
{"formula": "Ba4SnTe5", "space_group": "I4", "property": "phonon spectrum", "method": {"name": "harmonic phonons by finite displacements in r²SCAN+rVV10", "program": "The DFT code for the forces and phonopy 4.13 for the interpolation, with our own scripts for the force constants and sums", "known_error": "In our tests of r²SCAN on insulators without moments, the highest optical frequency at Γ, without any longitudinal shift, was typically 1.3% from the measured one (91 crystals) and the entropy at 298 K 1.2% (62), with nine in ten within about 6 and 4%, but one soft polar mode was 30% too low."}, "notes": ["The force constants are from frozen waves at 4 distinct wavevectors, on a superlattice that is at least 13 Å across.", "The LO–TO splitting is from Born charges and ε∞ found by perturbation theory with r²SCAN.", "The optical frequencies at Γ are without the shift of the longitudinal modes.", "The sums over the modes are given whether or not the crystal survives to each temperature, and leave out anharmonicity and thermal expansion.", "An instability between the calculated wavevectors could be missed, as could a weak one to a uniform strain.", "The Debye temperature is that of a Debye spectrum with the same mean frequency, and can lie far from the usual one, which rests on the sound waves.", "The dispersion's lines are in the reciprocal axes of the conventional cell, and run from Γ up to the wave that doubles the primitive cell. A point with * is interpolated, which is least sure for the lowest branches, and can make a real mode imaginary. At ζ = 0 the longitudinal modes have their shift for that direction.", "Wavevectors q are in the reciprocal axes of the conventional cell. After ≡ comes the shortest equivalent one.", "The values leave out spin–orbit coupling.", "The remaining notes are on the crystal's structure and ground state.", "The gap in r²SCAN+rVV10 is typically 20 to 30% too narrow, by our tests.", "With spin–orbit coupling a gap in r²SCAN+rVV10 is usually too narrow, so it needn't be nearer the real one than the gap without."], "structure": {"cell": {"a": 10.909, "c": 6.965}, "sites": [["Ba", "8c", 0.098, 0.2999, 0], ["Sn", "2a", 0, 0, 0.471], ["Te", "2a", 0, 0, 0.0463], ["Te", "8c", 0.0964, 0.2888, 0.4989]], "relaxed_in": "r²SCAN+rVV10", "starting_structure": "a calculated one from the Alexandria database"}, "values": {"has_imaginary_modes": false, "highest_frequency_cm-1": 146, "optical_frequencies_at_gamma_cm-1": [42, 42, 44, 48, 48, 48, 65, 66, 68, 68, 74, 76, 79, 79, 91, 96, 102, 102, 105, 108, 108, 108, 108, 109, 114, 114, 119], "highest_longitudinal_frequency_at_gamma_cm-1": 146, "frequencies_at_zone_boundary_cm-1": {"q = (1/2, 1/2, 0)": [26, 30, 36, 38, 40, 43, 51, 51, 52, 56, 60, 64, 68, 70, 74, 79, 84, 87, 97, 101, 104, 105, 107, 109, 109, 111, 115, 119, 127, 128], "q = (0, 0, 1) ≡ (1, 0, 0)": [32, 32, 35, 37, 40, 40, 43, 43, 48, 48, 54, 54, 62, 82, 85, 91, 92, 92, 95, 102, 102, 107, 107, 107, 110, 112, 113, 116, 116, 119], "q = (1/2, 0, 1/2)": [36, 39, 39, 43, 46, 51, 55, 60, 64, 68, 71, 77, 79, 80, 82, 88, 89, 91, 92, 94, 99, 100, 103, 107, 109, 113, 114, 119, 123, 137]}, "dispersion_cm-1": {"(ζ, 0, 0)": {"ζ = 0": [0, 0, 0, 42, 44, 48, 48, 49, 57, 65, 66, 68, 73, 74, 76, 79, 84, 91, 96, 102, 105, 106, 108, 108, 108, 109, 110, 114, 119, 142], "ζ = 1/2*": [20, 25, 35, 38, 42, 44, 46, 47, 51, 58, 61, 64, 66, 70, 77, 83, 85, 89, 99, 102, 105, 105, 107, 108, 110, 111, 112, 115, 120, 134], "ζ = 1": [32, 32, 35, 37, 40, 40, 43, 43, 48, 48, 54, 54, 62, 82, 85, 91, 92, 92, 95, 102, 102, 107, 107, 107, 110, 112, 113, 116, 116, 119]}, "(ζ, ζ, 0)": {"ζ = 0": [0, 0, 0, 42, 44, 48, 48, 49, 57, 65, 66, 68, 73, 74, 76, 79, 84, 91, 96, 102, 105, 106, 108, 108, 108, 109, 110, 114, 119, 142], "ζ = 1/4*": [14, 23, 35, 38, 41, 45, 50, 51, 54, 56, 59, 62, 66, 72, 81, 85, 87, 91, 95, 99, 105, 105, 107, 108, 108, 110, 113, 117, 120, 138], "ζ = 1/2": [26, 30, 36, 38, 40, 43, 51, 51, 52, 56, 60, 64, 68, 70, 74, 79, 84, 87, 97, 101, 104, 105, 107, 109, 109, 111, 115, 119, 127, 128]}, "(0, 0, ζ)": {"ζ = 0": [0, 0, 0, 42, 42, 46, 48, 49, 49, 65, 66, 68, 68, 74, 76, 79, 79, 91, 96, 102, 102, 107, 108, 108, 108, 109, 114, 114, 114, 146], "ζ = 1/2*": [27, 28, 39, 40, 44, 57, 58, 59, 61, 74, 75, 75, 78, 80, 84, 88, 89, 92, 94, 101, 102, 103, 104, 104, 104, 112, 114, 116, 117, 136], "ζ = 1": [32, 32, 35, 37, 40, 40, 43, 43, 48, 48, 54, 54, 62, 82, 85, 91, 92, 92, 95, 102, 102, 107, 107, 107, 110, 112, 113, 116, 116, 119]}}, "density_of_states": {"bin_width_cm-1": 10, "percent_of_modes": [0, 1, 2, 8, 10, 9, 9, 9, 9, 9, 16, 10, 3, 3, 0]}, "mean_frequency_cm-1": 80, "mean_frequency_by_element_cm-1": {"Ba": 82, "Sn": 66, "Te": 81}, "debye_temperature_of_the_mean_frequency_K": 153, "widest_gap_cm-1": 0, "zero_point_energy_meV_per_atom": 14.9, "vibrational_free_energy_meV_per_atom": {"50 K": 13, "100 K": 3, "200 K": -32, "298 K": -79, "600 K": -268, "1000 K": -580}, "vibrational_entropy_J_per_K_mol_atoms": {"50 K": 11.4, "100 K": 24.9, "200 K": 41.1, "298 K": 50.9, "600 K": 68.2, "1000 K": 80.9}, "isochoric_heat_capacity_J_per_K_mol_atoms": {"50 K": 16.2, "100 K": 22.1, "200 K": 24.2, "298 K": 24.6, "600 K": 24.9, "1000 K": 24.9}, "isochoric_specific_heat_at_298_K_J_per_g_K": 0.188, "mean_on_site_force_constant_N_per_m": {"Ba": 60, "Sn": 40, "Te": 56}, "rms_displacement_along_one_axis_at_298_K_Å": {"Ba": 0.12, "Sn": 0.166, "Te": 0.125}, "rms_displacement_along_one_axis_at_0_K_Å": {"Ba": 0.042, "Sn": 0.053, "Te": 0.044}, "rms_displacement_by_axis_at_298_K_Å": {"Ba": {"c": 0.121, "perpendicular to c": 0.12}, "Sn": {"c": 0.146, "perpendicular to c": 0.174}, "Te": {"c": 0.126, "perpendicular to c": 0.124}}}, "ground_state": {"method": "r²SCAN+rVV10", "program": "dft", "energy_above_hull_meV_per_atom": 34, "magnetic_order": "none"}, "notes_on_the_results": {"notes": ["The zone's boundary is listed only where a wave doubles the cell. The softest mode there has 52% of its kinetic energy on Ba and 46% on Te, and moves the atoms mostly along c.", "The spectrum has no gap wider than 6 cm⁻¹."]}, "run_times": {"this_property": ["r²SCAN+rVV10 single point, 72 runs: from 12 s (10 atoms, 64 k-points) to 39 s (20 atoms, 32 k-points) on 16 vCPUs (AMD EPYC), summing to 26 min.", "r²SCAN DFPT permittivity and Born charges with their ground state (10 atoms, 45 k-points, 6×6×6 k-mesh for the density and further k-points of its own for the field's response): 66 s on 16 vCPUs (AMD EPYC).", "phonopy, phonon spectrum and thermal properties from given force constants (10 atoms): 2 s on 4 vCPUs (AMD EPYC).", "phonopy, phonon density of states from given force constants (10 atoms): 1 s on 4 vCPUs (AMD EPYC).", "phonopy, phonon dispersion from given force constants (10 atoms): 1 s on 4 vCPUs (AMD EPYC).", "Together these used 7.3 vCPU-hours."]}}